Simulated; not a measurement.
{"formula": "LaNiOs", "space_group": "Imma", "property": "electric field gradients and quadrupole couplings", "method": {"name": "r²SCAN", "program": "our DFT code", "known_error": "These runs use our DFT code's usual PAW data, as the ground state did."}, "notes": ["The gradients are for atoms at rest. Vzz is the tensor's principal value of largest size. A coupling is the size of eQVzz/h, for the isotope's tabulated quadrupole moment Q (Stone, IAEA, INDC(NDS)-0833, 2021).", "Spin–orbit coupling is left out, which can move the gradients at and beside Os. In our tests it moved some heavy elements' by next to nothing, and Bi's in Bi₂Se₃ by over half.", "We haven't compared a gradient at Os with measurement, so the known error doesn't cover it.", "The gradients are those of the magnetic state, whose order, uneven filling of the orbitals or slight distortion can give a site a gradient or an asymmetry that the structure's symmetry forbids. Where it makes a site's atoms differ, the largest is given. An NQR line leaves out the hyperfine field of that order, which would split it."], "caution": "Some of these results are doubtful; see the notes after them.", "values": {"sites": {"La": {"Vzz_1e21_V_per_m2": -6.52, "asymmetry": 0.75, "isotope": "139La", "quadrupole_coupling_size_MHz": 32.5, "highest_NQR_line_MHz": 6.54}, "Ni": {"Vzz_1e21_V_per_m2": -4.11, "asymmetry": 0.37, "isotope": "61Ni", "quadrupole_coupling_size_MHz": 16.1, "highest_NQR_line_MHz": 8.24}, "Os": {"Vzz_1e21_V_per_m2": -19.6, "asymmetry": 0.58, "Vzz_axis": "at 50° to its shortest bond (to Os)", "isotope": "189Os", "quadrupole_coupling_size_MHz": 407, "highest_NQR_line_MHz": 214}}}, "structure": {"cell": {"a": 5.035, "b": 5.472, "c": 7.792}, "sites": [["La", "4e", 0, 0.25, 0.62], ["Ni", "4a", 0, 0, 0], ["Os", "4c", 0.25, 0.25, 0.25]], "relaxed_in": "r²SCAN", "starting_structure": "a calculated one from the Open Quantum Materials Database"}, "ground_state": {"method": "r²SCAN", "program": "our DFT code", "energy_above_hull_meV_per_atom": 0, "magnetic_order": "ferromagnetic", "kind_of_order_is_decided_in_this_method": false}, "notes_on_the_results": {"notes": ["By Löwdin's projections in our DFT code, Os's d orbitals hold 7.05 electrons, and dxy + dx²−y² − (dxz + dyz)/2 − dz² is +0.15, with z along the axis of Vzz. These counts move charge from anions to cations, so they compare only between sites with like neighbours, and to about 0.03 electron. A positive imbalance makes Vzz more positive, but uneven p orbitals, which aren't counted, often outweigh it.", "The gradient at Ni is less sure than the known error says. In our repeats of gradients over 0.3 × 10²¹ V/m² that passed our other checks, our DFT code's and VASP's sizes differed by over a quarter at 17 of 48 sites of Ni, against 4% of the sites of most other elements.", "At La and Ni, a coarser mesh of k-points may change the gradient by up to a quarter, or by 0.04 × 10²¹ V/m² where it is small.", "The remaining notes are on the crystal's structure and ground state.", "The magnetic order is undecided, since the lowest states are too close to rank with confidence. DFT often gives a metal weak moments that the real one lacks, so this one's may not be real."]}, "run_times": {"this_property": ["Our DFT code, r²SCAN single point with electric field gradients (6 atoms, 16×16×16 k-mesh, spin-polarised): 65 s on 16 vCPUs (Intel Xeon).", "Our DFT code, r²SCAN single point with electric field gradients on a coarser k-mesh as a check (6 atoms, 1,728 k-points, spin-polarised): 3.8 min on 4 vCPUs (Intel Xeon).", "Our DFT code, r²SCAN single point (6 atoms, 10×10×10 k-mesh, spin-polarised): 51 s on 16 vCPUs (Intel Xeon).", "Together these used 46 vCPU-minutes."]}}